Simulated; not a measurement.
{"property": "formation energy and charge levels of a defect in a 2D semiconductor or insulator", "host": "monolayer MoTe₂ (2H)", "formula": "MoTe2", "defect": "an interstitial of Ru inside the layer", "symbol": "Ru_i", "series": ["Interstitials in monolayer MoTe₂, with what is put in changing", "Monolayers with Ru as an interstitial, with the host changing"], "method": "Plane-wave PAW DFT in our DFT code, on a free-standing monolayer that repeats only in its plane, with no symmetry and no vibrations. r²SCAN+rVV10 made 111 rough relaxations in a cell of 36 sites at one k-point, from different sites, remade bonds, random moves and net spins, and from the lowest neutral shapes among 120 relaxations in a learned potential. The search had no starts from the learned potential PET-MAD. In 3,051 other cases its starts gave a neutral form over 0.1 eV (4% of a typical gap) below the other first starts' in 1.0%, and such a form of another defect in 2.4%. That test covered only neutral states. r²SCAN+rVV10 relaxed the lowest few at each charge in the main cell of 108 sites at Γ, and HSE06, which has no dispersion here, relaxed the lowest few of those, and each charge's shape at the next. r²SCAN+rVV10 also tried HSE06's lowest. rev-vdW-DF2 relaxed only r²SCAN+rVV10's lowest, or failing that HSE06's. Each of these three functionals has its own lattice, which is held. Forces were brought under 0.025 eV/Å. The charges from −2 to +2 were tried. The screened hybrid is a single point on HSE06's structure. It is r²SCAN with a share of exact exchange that follows the sheet's calculated screening, from 5% at short range to 100% at long range. Spin–orbit coupling is only in the values that name it, which are single points with any moment along the normal. Each listed charge's lowest state in the main cell was tested by our DFT code's search for lower electronic states. A charged cell is corrected to a lone defect by our own form of the dielectric-slab correction (after Komsa and others, Phys. Rev. X 4, 031044), with r²SCAN+rVV10's static polarisabilities and the far atoms' potentials.", "lab_check_and_known_error": "This kind missed its lab check for levels, sites and ionisation energies, and passed it for the type of doping. The levels were measured by tunnelling in Mo and W dichalcogenides on substrates, while these sheets are free, and are themselves uncertain by 0.1 to 0.35 eV. With spin–orbit shifts added, HSE06's one-electron levels missed 21 measured depths by 0.30 eV on average (14% of the gap, against a mark of 10%), mostly by being shallower, and ordered 87% of clearly different pairs rightly. Its charge transition levels missed 12 by 0.29 eV (15%), the screened hybrid's by 0.27 (14%), and both ordered only 55% rightly. HSE06 had the measured type of doping in 24 of 26 cases, and the site, shape or spin in 10 of 14, some of them measured on thicker crystals, and two hosts' ionisation energies missed by 3% on average. Before doubtful measurements were set aside those were 25 of 29, 10 of 15 and, for three hosts, 6%. No formation energy was checked against a measurement. In r²SCAN+rVV10, and mostly in Mo and W dichalcogenides, a cell about twice as large moved formation energies and levels by 0.02 eV on average (under 1% of the mean energy or gap), though a shallow carrier's can move by 0.2. In that functional VASP repeated 49 formation energies to 0.02 eV on average (0.7% of their mean size), and 99 levels to under 0.01 eV (0.3% of the gap). In 59 cases from across this kind, a search with three times the starts found an HSE06 state that was over 0.1 eV lower (4% of a typical gap) at 10 of 195 charges, by up to 0.85 eV, though at none in a Mo or W dichalcogenide.", "definitions": "A defect counts as named while its guests stay near their sites and no other atom leaves its own by most of a bond. Other defects of the same atoms, such as swaps, weren't searched in full. Charge transition levels are thermodynamic, between the lowest shapes and spins found at each charge, and include the weakly screened energy of charging a sheet in vacuum. Of the band gaps, only the screened hybrid's and G₀W₀'s have that energy too, so a level just beyond another method's edge (a negative depth) can be inside a free sheet's gap. The screened hybrid's depths can be a few tenths of an eV too large, as its gap is mostly wider than G₀W₀'s and lacks spin–orbit coupling. A substrate or a dielectric would narrow the gap, and make donors and acceptors shallower. A carrier spreads over the cell if its mean weight on the outer half of the atoms is over 60% of that on all. A charge that is only such a carrier isn't counted, and a method that doesn't hold a charge has no value for its levels. A defect that is positive at mid-gap acts as a donor, and one that is negative as an acceptor, while a neutral one may still be a deep trap. There two charges are given where a level lies within 0.1 eV, and a neutral defect's spread carrier counts as given up. The screening length is 2π times the in-plane polarisability. One-electron levels are Kohn–Sham eigenvalues above that method's valence band, aligned by the far atoms with no charge correction. They're among the ten bands on either side of the last filled one, less those that spread over the cell. Without spin or spin–orbit coupling each holds two electrons. HSE06's solid reservoirs have r²SCAN+rVV10's cells, which are scaled to its own minimum unless they hold layers, chains or molecules. In a limit that is rich in one of the host's elements, the monolayer sets the other's, and no further compound is considered. A method in which the monolayer is unstable against its elements has no such limits. Heights count from the bent sheet, and nearest atoms are in Å from the defect's middle, with z along the normal. Moments are Hirshfeld's. A small v is a vacancy.", "notes": ["HSE06 suits metals poorly, so its formation energies that rest on metallic Ru are less sure, though the levels don't rest on that. In HSE06, r²SCAN+rVV10 and rev-vdW-DF2 that metal has a cohesion of about 5.3, 6.7 and 7.2 eV an atom.", "Ru_i(+2) is counted, in r²SCAN+rVV10 and the runs that start from it, with a net spin of 2 μB.", "Ru_i(+2) has another spin within 0.05 eV in HSE06, so its spin is undecided.", "Ru_i(+2) has opposed moments in HSE06, which favours them, so it may be a broken-symmetry stand-in for the true spin state. Its largest moment is 0.6 μB there, and 0.5 in r²SCAN+rVV10.", "Ru_i(+1) has opposed moments in HSE06, which favours them, so it may be a broken-symmetry stand-in for the true spin state. Its largest moment is 0.6 μB there, and 0.5 in r²SCAN+rVV10.", "Ru_i(0) is counted, in r²SCAN+rVV10 and the runs that start from it, with a net spin of 0 μB and another shape. There: One Mo lies in the sheet's middle plane, with 1 Ru at 2.39 Å, 2 Mo at 2.64 and 2.67 Å and 6 Te at 2.69 (×2), 2.81 (×2) and 2.95 (×2) Å. One Ru lies 1.21 Å sideways from a site of Mo, with 3 Mo at 2.39, 2.75 and 2.84 Å and 6 Te at 2.59 (×2), 2.72 (×2) and 3.31 (×2) Å. From it, that site's other neighbours are 2 Te at 3.88 Å.", "Ru_i(0) has opposed moments in HSE06, which favours them, so it may be a broken-symmetry stand-in for the true spin state. Its largest moment is 0.7 μB there, and 0.0 in r²SCAN+rVV10.", "Ru_i(-1) has opposed moments in HSE06, which favours them, so it may be a broken-symmetry stand-in for the true spin state. Its largest moment is 0.7 μB there, and 0.4 in r²SCAN+rVV10.", "Ru_i(-2) has opposed moments in HSE06, which favours them, so it may be a broken-symmetry stand-in for the true spin state. Its largest moment is 0.7 μB there, and 0.2 in r²SCAN+rVV10.", "In the screened hybrid the charge +2 is stable over less than 0.15 eV, which is within the method's error."], "host_values": {"lattice_constants_Å": {"HSE06": [3.512], "r²SCAN+rVV10": [3.54], "rev-vdW-DF2": [3.538]}, "bonds_in_HSE06_Å": {"Mo–Te": [2.7]}, "band_gap_eV": {"HSE06": 1.57, "screened hybrid": 1.9, "r²SCAN+rVV10": 1.17, "rev-vdW-DF2": 1.11, "r²SCAN+rVV10 with spin–orbit coupling": 1.04, "G₀W₀ from r²SCAN, on HSE06's structure": 1.67}, "valence_band_from_the_vacuum_eV": {"HSE06": -5.22, "screened hybrid": -5.4, "r²SCAN+rVV10": -5.08, "rev-vdW-DF2": -5.08, "r²SCAN+rVV10 with spin–orbit coupling": -4.95}, "static_screening_length_in_r²SCAN+rVV10_Å": 67.6, "carriers_trapped_by_the_perfect_sheet": {"about": "In the same cells and methods, the sheet with no defect was searched for a pair of holes or of electrons that traps itself, from joined atoms and broken bonds, and in HSE06 for a single carrier, from a few distortions. A positive depth means that they are lower trapped than in the band, and a negative one that the state is metastable. No barrier to trapping was calculated, and none of this was checked against a measurement.", "states": [{"carriers": "an electron", "structure_in_HSE06": "No bond is made or broken. The largest moment is 0.78 μB, on Mo.", "transition": "(0/-1)", "below_the_conduction_band_eV": {"HSE06": -0.06, "screened hybrid": 0.02}}, {"carriers": "two electrons", "structure_in_HSE06": "No bond is made or broken. The largest moment is 0.80 μB, on Mo.", "transition": "(0/-2)", "below_the_conduction_band_eV": {"HSE06": -0.33, "screened hybrid": -0.24}}]}, "formation_energy_eV_per_formula_unit": {"HSE06": -1.0, "r²SCAN+rVV10": -0.66, "rev-vdW-DF2": -0.53}}, "formation_energy_when_neutral_eV": {"caution": "Some of these results are doubtful; see the notes after them.", "from hcp Ru": {"HSE06": 1.84, "r²SCAN+rVV10": 2.23, "rev-vdW-DF2": 2.21}, "notes_on_the_results": {"caution": ["At the charge 0, r²SCAN+rVV10 has another shape or spin than HSE06, and rev-vdW-DF2 starts from that."]}}, "energy_released_as_the_free_neutral_atom_joins_the_sheet_eV": {"HSE06": 3.44, "r²SCAN+rVV10": 4.44, "rev-vdW-DF2": 4.95}, "charge_with_the_Fermi_level_at_mid_gap": {"HSE06": "0", "screened hybrid": "0", "r²SCAN+rVV10": "0", "rev-vdW-DF2": "0"}, "charges_stable_within_the_gap": {"HSE06": [1, 0, -1], "screened hybrid": [2, 1, 0, -1]}, "charge_transition_levels": [{"transition": "(+2/+1)", "caution": "Some of these results are doubtful; see the notes after them.", "from_the_vacuum_eV": {"HSE06": -5.41, "screened hybrid": -5.36, "r²SCAN+rVV10": -5.43, "rev-vdW-DF2": -5.53, "r²SCAN+rVV10 with spin–orbit coupling": -5.41}, "above_the_valence_band_eV": {"HSE06": -0.19, "screened hybrid": 0.04, "r²SCAN+rVV10": -0.36, "rev-vdW-DF2": -0.45, "r²SCAN+rVV10 with spin–orbit coupling": -0.46}, "below_the_conduction_band_eV": {"HSE06": 1.76, "screened hybrid": 1.87, "r²SCAN+rVV10": 1.53, "rev-vdW-DF2": 1.56, "r²SCAN+rVV10 with spin–orbit coupling": 1.5}, "notes_on_the_results": {"caution": ["At the charge +2, r²SCAN+rVV10 has another shape or spin than HSE06, and rev-vdW-DF2 starts from that."]}}, {"transition": "(+1/0)", "caution": "Some of these results are doubtful; see the notes after them.", "from_the_vacuum_eV": {"HSE06": -4.81, "screened hybrid": -4.77, "r²SCAN+rVV10": -4.82, "rev-vdW-DF2": -4.95, "r²SCAN+rVV10 with spin–orbit coupling": -4.8}, "above_the_valence_band_eV": {"HSE06": 0.41, "screened hybrid": 0.63, "r²SCAN+rVV10": 0.25, "rev-vdW-DF2": 0.13, "r²SCAN+rVV10 with spin–orbit coupling": 0.14}, "below_the_conduction_band_eV": {"HSE06": 1.16, "screened hybrid": 1.27, "r²SCAN+rVV10": 0.92, "rev-vdW-DF2": 0.98, "r²SCAN+rVV10 with spin–orbit coupling": 0.9}, "notes_on_the_results": {"caution": ["At the charge 0, r²SCAN+rVV10 has another shape or spin than HSE06, and rev-vdW-DF2 starts from that."]}}, {"transition": "(0/-1)", "caution": "Some of these results are doubtful; see the notes after them.", "from_the_vacuum_eV": {"HSE06": -4.13, "screened hybrid": -4.19, "r²SCAN+rVV10": -4.22, "rev-vdW-DF2": -4.2, "r²SCAN+rVV10 with spin–orbit coupling": -4.2}, "above_the_valence_band_eV": {"HSE06": 1.08, "screened hybrid": 1.21, "r²SCAN+rVV10": 0.86, "rev-vdW-DF2": 0.88, "r²SCAN+rVV10 with spin–orbit coupling": 0.75}, "below_the_conduction_band_eV": {"HSE06": 0.49, "screened hybrid": 0.69, "r²SCAN+rVV10": 0.32, "rev-vdW-DF2": 0.23, "r²SCAN+rVV10 with spin–orbit coupling": 0.29}, "notes_on_the_results": {"caution": ["At the charge 0, r²SCAN+rVV10 has another shape or spin than HSE06, and rev-vdW-DF2 starts from that."]}}, {"transition": "(-1/-2)", "from_the_vacuum_eV": {"HSE06": -3.41, "screened hybrid": -3.39, "r²SCAN+rVV10": -3.46, "rev-vdW-DF2": -3.52, "r²SCAN+rVV10 with spin–orbit coupling": -3.44}, "above_the_valence_band_eV": {"HSE06": 1.81, "screened hybrid": 2.01, "r²SCAN+rVV10": 1.62, "rev-vdW-DF2": 1.56, "r²SCAN+rVV10 with spin–orbit coupling": 1.5}, "below_the_conduction_band_eV": {"HSE06": -0.24, "screened hybrid": -0.11, "r²SCAN+rVV10": -0.44, "rev-vdW-DF2": -0.46, "r²SCAN+rVV10 with spin–orbit coupling": -0.47}, "notes_on_the_results": {"caution": ["In HSE06 and the screened hybrid the perfect sheet's own level for trapped electrons is deeper than this one or within 0.2 eV of it, so in this step the defect holds them little better, if at all."]}}], "agreement_of_the_methods": "HSE06, r²SCAN+rVV10 and rev-vdW-DF2 agree on the sign of the formation energy from the elements, and span 0.39 eV, or 17% of the largest. HSE06, screened hybrid, r²SCAN+rVV10 and rev-vdW-DF2 agree on its charge at mid-gap. From the vacuum, the 4 functionals' (+2/+1) levels span 0.17 eV, or 11% of HSE06's gap. From the vacuum, the 4 functionals' (+1/0) levels span 0.18 eV, or 11% of HSE06's gap. From the vacuum, the 4 functionals' (0/-1) levels span 0.09 eV, or 6% of HSE06's gap. From the vacuum, the 4 functionals' (-1/-2) levels span 0.13 eV, or 8% of HSE06's gap.", "states": [{"charge": 2, "method": "HSE06", "net_spin_μB": 0, "structure": "One Mo lies in the sheet's middle plane, in a hollow, with 2 Mo at 2.60 and 2.62 Å, 6 Te at 2.70 (×4) and 2.85 (×2) Å and 1 Ru at 2.86 Å. One Ru lies in the sheet's middle plane, in a hollow, with 3 Mo at 2.57, 2.64 and 2.86 Å and 6 Te at 2.62 (×2), 2.68 (×2) and 2.78 (×2) Å. A site of Mo is empty, and around it Te–Te is 3.30, 3.55, 3.65 (×2), 3.68, 3.78 (×2) and 3.86 (×2) Å, against 3.51 and 3.57 Å in the perfect sheet. Of the host's atoms, these have drawn together: Mo–Mo from 3.51 to 3.16 Å.", "largest_moments_μB": ["Ru 0.58", "Mo -0.55", "Mo -0.44", "Mo 0.26", "Mo -0.18", "Mo 0.10", "Mo 0.09"], "Bader_charges_e": ["Mo +0.63", "Ru -0.28"], "one_electron_levels_in_the_gap_eV": {"HSE06": ["0.87: up, empty, 68% on Mo, 29% on Te", "0.91: up, empty, 63% on Mo, 30% on Te, 8% on Ru", "1.19 (×2): up, empty, 65% on Mo, 30% on Te, 6% on Ru", "0.93: down, empty, 63% on Mo, 31% on Te, 6% on Ru", "1.08: down, empty, 42% on Mo, 30% on Ru, 28% on Te", "1.16: down, empty, 69% on Mo, 25% on Te, 6% on Ru", "1.28: down, empty, 63% on Mo, 29% on Te, 8% on Ru", "1.42: down, empty, 69% on Mo, 28% on Te"], "r²SCAN+rVV10 with spin–orbit coupling": ["0.39: empty", "0.44: empty", "0.48: empty", "0.55: empty", "0.67 (×2): empty", "0.73: empty", "0.77: empty", "0.96: empty"]}, "charge_correction_eV": 2.59, "nearest_atoms": ["Mo 1.42 0.26 0.00", "Ru -1.44 0.34 0.00", "Mo -1.67 2.90 0.00", "Mo 1.69 2.85 0.00", "Mo 3.79 -0.86 0.00", "Te -1.78 -1.67 1.65", "Te -1.78 -1.67 -1.65", "Mo -3.81 -0.82 0.00", "Te 0.01 1.66 1.84", "Te 0.01 1.66 -1.84", "Te 1.86 -1.72 1.77", "Te 1.86 -1.72 -1.78", "Te -3.40 1.38 1.68", "Te -3.40 1.38 -1.68", "Te 3.42 1.38 1.69", "Te 3.42 1.38 -1.69", "Mo 1.84 -3.79 0.00", "Mo -1.79 -3.81 0.00"], "next_states_found": [{"higher_by_eV": {"HSE06": 0.0}, "net_spin_μB": 2, "structure": "One Mo lies in the sheet's middle plane, in a hollow, with 2 Mo at 2.60 and 2.62 Å, 6 Te at 2.70 (×4) and 2.85 (×2) Å and 1 Ru at 2.86 Å. One Ru lies in the sheet's middle plane, in a hollow, with 3 Mo at 2.57, 2.64 and 2.86 Å and 6 Te at 2.62 (×2), 2.68 (×2) and 2.78 (×2) Å. A site of Mo is empty, and around it Te–Te is 3.30, 3.55, 3.65 (×2), 3.68, 3.78 (×2) and 3.86 (×2) Å, against 3.51 and 3.57 Å in the perfect sheet. Of the host's atoms, these have drawn together: Mo–Mo from 3.51 to 3.16 Å."}, {"higher_by_eV": {"HSE06": 0.17}, "net_spin_μB": 2, "structure": "One Ru lies in the sheet's middle plane, in a hollow, with 3 Mo at 2.50 Å and 6 Te at 2.68 Å. Of the host's atoms, these have drawn together: Mo–Mo from 3.51 to 3.12 Å (×6)."}]}, {"charge": 1, "method": "HSE06", "net_spin_μB": 1, "structure": "One Mo lies in the sheet's middle plane, in a hollow, with 2 Mo at 2.60 and 2.62 Å, 6 Te at 2.69 (×2), 2.71 (×2) and 2.85 (×2) Å and 1 Ru at 2.84 Å. One Ru lies in the sheet's middle plane, in a hollow, with 3 Mo at 2.57, 2.63 and 2.84 Å and 6 Te at 2.62 (×2), 2.68 (×2) and 2.78 (×2) Å. A site of Mo is empty, and around it Te–Te is 3.28, 3.54, 3.58 (×2), 3.67, 3.78 (×2) and 3.86 (×2) Å, against 3.51 and 3.57 Å in the perfect sheet.", "largest_moments_μB": ["Ru 0.58", "Mo -0.58", "Mo 0.56", "Mo 0.28", "Mo 0.06", "Mo -0.05"], "Bader_charges_e": ["Mo +0.64", "Ru -0.29"], "one_electron_levels_in_the_gap_eV": {"HSE06": ["0.20: up, filled, 70% on Mo, 30% on Te", "0.92: up, empty, 61% on Mo, 30% on Te, 9% on Ru", "1.17: up, empty, 70% on Mo, 26% on Te", "1.23: up, empty, 59% on Mo, 34% on Te, 7% on Ru", "0.17: down, filled, 70% on Mo, 29% on Te", "1.00: down, empty, 62% on Mo, 30% on Te, 8% on Ru", "1.12: down, empty, 41% on Mo, 30% on Ru, 29% on Te", "1.21: down, empty, 70% on Mo, 25% on Te", "1.32: down, empty, 63% on Mo, 29% on Te, 8% on Ru"], "r²SCAN+rVV10 with spin–orbit coupling": ["0.13 (×2): filled", "0.48: empty", "0.53: empty", "0.57: empty", "0.71: empty", "0.75: empty", "0.78 (×2): empty"]}, "charge_correction_eV": 0.67, "nearest_atoms": ["Mo 1.41 0.26 0.00", "Ru -1.43 0.34 0.00", "Mo -1.68 2.90 0.00", "Mo 1.70 2.85 0.00", "Te -1.74 -1.67 1.64", "Te -1.74 -1.67 -1.64", "Mo 3.77 -0.87 0.00", "Mo -3.78 -0.83 0.00", "Te 0.00 1.68 1.83", "Te 0.00 1.68 -1.83", "Te 1.83 -1.72 1.77", "Te 1.83 -1.72 -1.77", "Te -3.39 1.37 1.68", "Te -3.39 1.37 -1.68", "Te 3.42 1.37 1.69", "Te 3.42 1.37 -1.69", "Mo 1.81 -3.79 0.00", "Mo -1.75 -3.82 0.00"], "next_states_found": [{"higher_by_eV": {"HSE06": 0.08}, "net_spin_μB": 3, "structure": "One Mo lies in the sheet's middle plane, in a hollow, with 2 Mo at 2.62 Å, 6 Te at 2.71 (×4) and 2.85 (×2) Å and 1 Ru at 2.78 Å. One Ru lies in the sheet's middle plane, in a hollow, with 6 Te at 2.61 (×2), 2.68 (×2) and 2.85 (×2) Å and 3 Mo at 2.61, 2.67 and 2.78 Å. A site of Mo is empty, and around it Te–Te is 3.31, 3.55, 3.66 (×3), 3.82 (×2) and 3.88 (×2) Å, against 3.51 and 3.57 Å in the perfect sheet."}, {"higher_by_eV": {"HSE06": 0.3}, "net_spin_μB": 1, "structure": "One Ru lies in the sheet's middle plane, in a hollow, with 3 Mo at 2.49 (×2) and 2.50 Å and 6 Te at 2.68 Å. Of the host's atoms, these have drawn together: Mo–Mo from 3.51 to 3.13 Å (×2), Mo–Mo from 3.51 to 3.14 Å (×3) and Mo–Mo from 3.51 to 3.15 Å."}]}, {"charge": 0, "method": "HSE06", "net_spin_μB": 2, "structure": "One Mo lies in the sheet's middle plane, in a hollow, with 2 Mo at 2.60 and 2.62 Å, 6 Te at 2.69 (×2), 2.72 (×2) and 2.85 (×2) Å and 1 Ru at 2.77 Å. One Ru lies in the sheet's middle plane, in a hollow, with 6 Te at 2.60 (×2), 2.68 (×2) and 2.84 (×2) Å and 3 Mo at 2.61, 2.67 and 2.77 Å. A site of Mo is empty, and around it Te–Te is 3.28, 3.54, 3.59 (×2), 3.65, 3.82 (×2) and 3.88 (×2) Å, against 3.51 and 3.57 Å in the perfect sheet.", "largest_moments_μB": ["Ru 0.74", "Mo -0.60", "Mo 0.57", "Mo 0.52", "Mo 0.50", "Mo 0.26", "Mo -0.11"], "Bader_charges_e": ["Mo +0.65", "Ru -0.26"], "one_electron_levels_in_the_gap_eV": {"HSE06": ["0.21: up, filled, 70% on Mo, 29% on Te", "0.37: up, filled, 64% on Mo, 27% on Te, 8% on Ru", "1.16: up, empty, 69% on Mo, 28% on Te", "1.33: up, empty, 61% on Mo, 32% on Te, 7% on Ru", "0.20: down, filled, 70% on Mo, 29% on Te", "1.16: down, empty, 66% on Mo, 30% on Te", "1.26: down, empty, 44% on Mo, 33% on Te, 23% on Ru", "1.35: down, empty, 68% on Mo, 24% on Te, 7% on Ru", "1.46: down, empty, 58% on Mo, 24% on Te, 18% on Ru"], "r²SCAN+rVV10 with spin–orbit coupling": ["0.10 (×2): filled", "0.60 (×2): empty", "0.86 (×2): empty"]}, "nearest_atoms": ["Mo 1.39 0.28 0.00", "Ru -1.39 0.31 0.00", "Te -1.78 -1.67 1.64", "Te -1.78 -1.67 -1.64", "Mo 1.70 2.86 0.00", "Mo -1.74 2.90 0.00", "Mo 3.75 -0.86 0.00", "Mo -3.81 -0.80 0.00", "Te -0.02 1.72 1.83", "Te -0.02 1.72 -1.83", "Te 1.81 -1.70 1.77", "Te 1.81 -1.70 -1.77", "Te -3.41 1.37 1.68", "Te -3.42 1.37 -1.68", "Te 3.41 1.38 1.69", "Te 3.41 1.38 -1.69", "Mo 1.80 -3.77 0.00", "Mo -1.80 -3.82 0.00"], "next_states_found": [{"higher_by_eV": {"HSE06": 0.08}, "net_spin_μB": 0, "structure": "One Mo lies in the sheet's middle plane, in a hollow, with 2 Mo at 2.60 and 2.62 Å, 6 Te at 2.69 (×2), 2.72 (×2) and 2.85 (×2) Å and 1 Ru at 2.77 Å. One Ru lies in the sheet's middle plane, in a hollow, with 6 Te at 2.60 (×2), 2.68 (×2) and 2.85 (×2) Å and 3 Mo at 2.61, 2.68 and 2.77 Å. A site of Mo is empty, and around it Te–Te is 3.28, 3.53, 3.59 (×2), 3.65, 3.83 (×2) and 3.88 (×2) Å, against 3.51 and 3.57 Å in the perfect sheet. Its moments are opposed (a broken-symmetry state), so this isn't a true gap between multiplets."}, {"higher_by_eV": {"HSE06": 0.15}, "net_spin_μB": 0, "structure": "One Mo lies in the sheet's middle plane, with 1 Ru at 2.40 Å, 2 Mo at 2.59 and 2.64 Å and 6 Te at 2.67 (×2), 2.79 (×2) and 2.89 (×2) Å. One Ru lies 1.10 Å sideways from a site of Mo, with 4 Mo at 2.40, 2.81, 2.87 and 3.59 Å and 4 Te at 2.56 (×2) and 2.69 (×2) Å. From it, that site's other neighbours are 2 Te at 3.80 Å."}]}, {"charge": -1, "method": "HSE06", "net_spin_μB": 1, "structure": "One Mo lies in the sheet's middle plane, with 1 Ru at 2.38 Å, 2 Mo at 2.62 and 2.67 Å and 6 Te at 2.68 (×2), 2.78 (×2) and 2.93 (×2) Å. One Ru lies 1.29 Å sideways from a site of Mo, with 3 Mo at 2.38, 2.72 and 2.84 Å and 6 Te at 2.59 (×2), 2.68 (×2) and 3.19 (×2) Å. From it, that site's other neighbours are 2 Te at 3.89 Å.", "largest_moments_μB": ["Mo 0.67", "Mo -0.63", "Mo 0.50", "Mo 0.26", "Mo 0.26", "Mo -0.10", "Mo -0.08"], "Bader_charges_e": ["Mo +0.69", "Ru -0.26"], "one_electron_levels_in_the_gap_eV": {"HSE06": ["0.24: up, filled, 69% on Mo, 30% on Te", "0.40: up, filled, 60% on Mo, 27% on Te, 12% on Ru", "1.28: up, empty, 69% on Mo, 28% on Te", "0.00: down, filled, 48% on Te, 32% on Ru, 20% on Mo", "0.29: down, filled, 68% on Mo, 30% on Te", "1.24: down, empty, 63% on Mo, 29% on Te, 8% on Ru", "1.32: down, empty, 70% on Mo, 25% on Te, 5% on Ru"], "r²SCAN+rVV10 with spin–orbit coupling": ["0.20: filled", "0.25: filled", "0.41: filled", "0.77: empty", "0.89 (×2): empty"]}, "charge_correction_eV": 0.63, "nearest_atoms": ["Mo 1.23 0.29 0.00", "Ru -1.15 0.21 0.00", "Te -1.89 -1.58 1.72", "Te -1.89 -1.57 -1.72", "Mo 1.63 2.88 0.00", "Mo 3.68 -0.79 0.00", "Te -0.13 1.84 1.87", "Te -0.13 1.84 -1.87", "Te 1.76 -1.63 1.80", "Te 1.76 -1.63 -1.80", "Mo -1.83 2.85 0.00", "Mo -3.85 -0.68 0.00", "Te 3.34 1.44 1.68", "Te 3.34 1.44 -1.68", "Te -3.55 1.49 1.68", "Te -3.55 1.49 -1.68", "Mo 1.76 -3.67 0.00", "Mo -1.91 -3.69 0.00"], "next_states_found": [{"higher_by_eV": {"HSE06": 0.07}, "net_spin_μB": 3, "structure": "One Mo lies in the sheet's middle plane, in a hollow, with 2 Mo at 2.62 and 2.65 Å, 6 Te at 2.69 (×2), 2.71 (×2) and 2.84 (×2) Å and 1 Ru at 2.77 Å. One Ru lies in the sheet's middle plane, in a hollow, with 6 Te at 2.60 (×2), 2.68 (×2) and 2.83 (×2) Å and 3 Mo at 2.63, 2.68 and 2.77 Å. A site of Mo is empty, and around it Te–Te is 3.28, 3.48, 3.60 (×3), 3.83 (×2) and 3.93 (×2) Å, against 3.51 and 3.57 Å in the perfect sheet. Its moments are opposed (a broken-symmetry state), so this isn't a true gap between multiplets."}, {"higher_by_eV": {"HSE06": 0.12}, "net_spin_μB": 3, "structure": "One Mo lies in the sheet's middle plane, with 1 Ru at 2.35 Å, 2 Mo at 2.61 and 2.67 Å and 6 Te at 2.68 (×2), 2.79 (×2) and 2.92 (×2) Å. One Ru lies 1.18 Å sideways from a site of Mo, with 3 Mo at 2.35, 2.76 and 2.92 Å and 6 Te at 2.58 (×2), 2.68 (×2) and 3.32 (×2) Å. From it, that site's other neighbours are 2 Te at 3.83 Å."}]}, {"charge": -2, "method": "HSE06", "net_spin_μB": 0, "structure": "One Mo lies in the sheet's middle plane, with 1 Ru at 2.36 Å, 2 Mo at 2.63 and 2.69 Å and 6 Te at 2.68 (×2), 2.79 (×2) and 2.95 (×2) Å. One Ru lies 1.28 Å sideways from a site of Mo, with 3 Mo at 2.36, 2.75 and 2.84 Å and 6 Te at 2.57 (×2), 2.67 (×2) and 3.22 (×2) Å. From it, that site's other neighbours are 2 Te at 3.88 Å.", "largest_moments_μB": ["Mo -0.70", "Mo 0.66", "Mo 0.10", "Mo -0.08", "Mo 0.08", "Mo -0.07", "Mo 0.06"], "Bader_charges_e": ["Mo +0.69", "Ru -0.25"], "one_electron_levels_in_the_gap_eV": {"HSE06": ["0.09 (×2): up, filled, 44% on Te, 35% on Mo, 21% on Ru", "0.30: up, filled, 68% on Mo, 31% on Te", "0.73: up, filled, 63% on Mo, 26% on Te, 11% on Ru", "1.33: up, empty, 71% on Mo, 28% on Te", "0.08 (×2): down, filled, 44% on Te, 36% on Mo, 21% on Ru", "0.30: down, filled, 70% on Mo, 29% on Te", "0.78: down, filled, 63% on Mo, 25% on Te, 12% on Ru", "1.30: down, empty, 71% on Mo, 28% on Te"], "r²SCAN+rVV10 with spin–orbit coupling": ["0.05 (×2): filled", "0.31 (×2): filled", "0.66 (×2): filled", "0.92 (×2): empty"]}, "charge_correction_eV": 2.56, "nearest_atoms": ["Mo 1.22 0.28 0.00", "Ru -1.14 0.22 0.00", "Te -1.89 -1.57 1.70", "Te -1.89 -1.57 -1.70", "Mo 1.64 2.87 0.00", "Te -0.14 1.84 -1.86", "Te -0.14 1.84 1.86", "Te 1.77 -1.62 1.80", "Te 1.77 -1.62 -1.80", "Mo 3.69 -0.79 0.00", "Mo -1.86 2.87 0.00", "Mo -3.86 -0.63 0.00", "Te 3.35 1.44 1.67", "Te 3.35 1.44 -1.67", "Te -3.56 1.51 1.69", "Te -3.56 1.51 -1.69", "Mo 1.78 -3.66 0.00", "Mo -1.93 -3.71 0.00"]}], "lowest_neutral_shapes_of_the_search": [{"method": "r²SCAN+rVV10, roughly, in the small cell", "above_the_lowest_eV": 0.0, "net_spin_μB": 0, "structure": "One Mo lies in the sheet's middle plane, in a hollow, with 2 Mo at 2.62 and 2.67 Å, 6 Te at 2.69 (×2), 2.71 (×2) and 2.86 (×2) Å and 1 Ru at 2.82 Å. One Ru lies in the sheet's middle plane, in a hollow, with 3 Mo at 2.60, 2.67 and 2.82 Å and 6 Te at 2.62 (×2), 2.68 (×2) and 2.78 (×2) Å. A site of Mo is empty, and around it Te–Te is 3.34, 3.56, 3.58 (×2), 3.67, 3.78 (×2) and 3.85 (×2) Å, against 3.54 and 3.59 Å in the perfect sheet. Of the host's atoms, these have drawn together: Mo–Mo from 3.54 to 3.18 Å and Mo–Mo from 3.54 to 3.19 Å."}, {"method": "r²SCAN+rVV10, roughly, in the small cell", "above_the_lowest_eV": 0.07, "net_spin_μB": 0, "structure": "One Mo lies in the sheet's middle plane, with 1 Ru at 2.42 Å, 2 Mo at 2.64 and 2.70 Å and 6 Te at 2.69 (×2), 2.79 (×2) and 2.93 (×2) Å. One Ru lies 1.30 Å sideways from a site of Mo, with 3 Mo at 2.42, 2.72 and 2.82 Å and 6 Te at 2.60 (×2), 2.72 (×2) and 3.16 (×2) Å. From it, that site's other neighbours are 2 Te at 3.93 Å."}, {"method": "r²SCAN+rVV10, roughly, in the small cell", "above_the_lowest_eV": 0.3, "net_spin_μB": 2, "structure": "One Ru lies in the sheet's middle plane, in a hollow, with 3 Mo at 2.48 and 2.51 (×2) Å and 6 Te at 2.68 (×5) and 2.70 Å. Of the host's atoms, these have drawn together: Mo–Mo from 3.54 to 3.14 Å, Mo–Mo from 3.54 to 3.15 Å and Mo–Mo from 3.54 to 3.18 Å (×2)."}, {"method": "r²SCAN+rVV10, roughly, in the small cell", "above_the_lowest_eV": 0.3, "net_spin_μB": 4, "structure": "One Mo lies in the sheet's middle plane, in a hollow, with 2 Mo at 2.63 and 2.67 Å, 6 Te at 2.70 (×2), 2.73 (×2) and 2.85 (×2) Å and 1 Ru at 2.84 Å. One Ru lies in the sheet's middle plane, in a hollow, with 6 Te at 2.62 (×2), 2.68 (×2) and 2.78 (×2) Å and 3 Mo at 2.64, 2.69 and 2.84 Å. A site of Mo is empty, and around it Te–Te is 3.31, 3.56, 3.64, 3.71 (×2), 3.82 (×2) and 3.91 (×2) Å, against 3.54 and 3.59 Å in the perfect sheet. Of the host's atoms, these have drawn together: Mo–Mo from 3.54 to 3.18 Å."}], "run_times": ["r²SCAN+rVV10 single point in our DFT code (36 atoms): 14 s on 4 vCPUs (AMD EPYC).", "r²SCAN+rVV10 rough relaxations of the search, up to eight in turn, in our DFT code, 25 runs (37 atoms): 66 to 1,379 s each on 4 vCPUs (AMD EPYC 9755).", "relaxations with a learned potential, and not DFT (37 atoms): 13 s on one shared H100.", "r²SCAN+rVV10 single point in our DFT code, 7 runs (108 to 109 atoms): 43 to 647 s each on 16 vCPUs (AMD EPYC, AMD EPYC 9755, Intel Xeon 6975P-C, Intel Xeon Platinum 8488C).", "r²SCAN+rVV10 relaxation in our DFT code, 15 runs (109 atoms): 177 to 711 s each on 16 vCPUs (AMD EPYC 9755, Intel Xeon 6975P-C).", "HSE06 single point in our DFT code (108 atoms): 14 s on one H100.", "HSE06 relaxation in our DFT code, 18 runs (109 atoms): 14 to 54 s each on one H100.", "HSE06 search for a lower electronic state in our DFT code, 6 runs (109 atoms): 57 to 105 s each on one H100.", "r²SCAN+rVV10 search for a lower electronic state in our DFT code, 7 runs (109 atoms): 618 to 2,101 s each on 16 vCPUs (AMD EPYC 9755, Intel Xeon 6975P-C).", "screened hybrid single point in our DFT code (108 atoms): 31 s on one H200.", "screened hybrid single point with a search for a lower electronic state in our DFT code, 5 runs (109 atoms): 139 to 195 s each on one H100.", "rev-vdW-DF2 single point in our DFT code (108 atoms): 26 s on 16 vCPUs (AMD EPYC).", "rev-vdW-DF2 relaxation with a search for a lower electronic state in our DFT code, 5 runs (109 atoms): 253 to 514 s each on 16 vCPUs (AMD EPYC 9755).", "r²SCAN+rVV10 spin–orbit single point in our DFT code (108 atoms): 15 s on one H200.", "r²SCAN+rVV10 spin–orbit single point with a search for a lower electronic state in our DFT code, 5 runs (109 atoms): 27 to 94 s each on one H100."]}